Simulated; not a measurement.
{"formula": "Li5MnOF5", "space_group": "P-6m2", "property": "effective masses", "method": {"name": "r²SCAN+U without spin–orbit coupling or phonons, as the bare bands' conductivity masses, averaged over each edge's carriers at 300 K", "program": "The DFT code and BoltzTraP2 26.3.1", "known_error": "We have no test on magnets, whose masses depend strongly on the functional and the U."}, "notes": ["A carrier's mass is the harmonic mean over directions.", "The distance to the next band is the least at one k-point, among the states within 0.1 eV of the edge.", "The masses are averaged over magnetic domains.", "The moments are held in their order, which a real crystal may have lost at 300 K. Another order, even of nearly the same energy, can halve or double a heavy mass.", "Values are capped at 50 mₑ. A heavier mass is only rough, and the interpolation's noise can make it far too light.", "The magnetic cell is 4 times as large as the crystal's primitive cell. That folds the bands, so the next band can be the same one, brought from another wavevector.", "These masses can depend strongly on the U, and with the same U two codes differed by a quarter in one of our tests. Real carriers in such a crystal may hop as small polarons, which are left out.", "The remaining notes are on the crystal's structure and ground state.", "In our tests on five chlorides and bromides, the gap in r²SCAN with a U was up to 1.5 eV too narrow. We have tested no fluoride, whose gap may be several eV too narrow.", "r²SCAN+U can choose the wrong magnetic order, or give one to a crystal that really has none."], "caution": "The crystal's structure or ground state is in some doubt; see the notes after the results.", "values": {"electron_mass_mₑ": 0.86, "electron_masses_by_direction_mₑ": {"in the ab plane": 0.59, "along c": 10}, "electron_density_of_states_mass_mₑ": 1.1, "effective_density_of_conduction_states_at_300_K_per_cm3": 3e+19, "distance_to_the_next_conduction_band_of_its_spin_eV": 1.32, "hole_mass_mₑ": 3.0, "hole_masses_by_direction_mₑ": {"in the ab plane": 2.0, "along c": "over 50"}, "hole_density_of_states_mass_mₑ": 3.6, "effective_density_of_valence_states_at_300_K_per_cm3": 1.7e+20, "distance_to_the_next_valence_band_of_its_spin_eV": 0.07}, "structure": {"cell": {"a": 3.396, "c": 12.382}, "sites": [["Li", "1a", 0, 0, 0], ["Li", "2g", 0, 0, 0.3194], ["Li", "2h", "1/3", "2/3", 0.1573], ["Mn", "1d", "1/3", "2/3", 0.5], ["O", "1b", 0, 0, 0.5], ["F", "1c", "1/3", "2/3", 0], ["F", "2g", 0, 0, 0.1583], ["F", "2h", "1/3", "2/3", 0.3145]], "relaxed_in": "r²SCAN+U (U = 1.7 eV on Mn)", "starting_structure": "a calculated one from the Materials Project"}, "ground_state": {"method": "r²SCAN+U", "program": "dft", "energy_above_hull_meV_per_atom": 65, "magnetic_order": "antiferromagnetic"}, "notes_on_the_results": {"notes": ["Holes: 1.98 mₑ in the ab plane and over 100000 along c, with a harmonic mean of 2.96. Their density-of-states mass, with all bands and valleys, is 3.56 mₑ. At the edge's own wavevector, the next band of its spin lies 0.10 eV lower. Among the states within 0.1 eV of the edge, that vertical distance falls to about 0.07 eV.", "The remaining notes are on the crystal's structure and ground state.", "The crystal's relaxation moved far from the starting structure.", "The crystal's relaxation began in space group P3m1 with 12 atoms in the primitive cell, and ended within 0.03 Å of the higher symmetry of space group P-6m2.", "A non-collinear magnetic order, of which none was calculated, is likely to be lower.", "In its magnetic order, a distortion strains the crystal by up to 0.4% and shifts atoms by up to 0.09 Å, which is averaged out in the structure that is given."]}, "run_times": {"this_property": ["r²SCAN+U single point with band energies, 5 runs (48 atoms, 144 k-points, spin-polarised): from 91 s (bands at 28 k-points) to 9.0 min (bands at 320 k-points) on 16 vCPUs (Intel Xeon), summing to 25 min.", "BoltzTraP2, band interpolation and Boltzmann transport (48 atoms, 6 bands, 247 irreducible k-points): 2 s on 4 vCPUs (AMD EPYC).", "Together these used 6.7 vCPU-hours."]}}